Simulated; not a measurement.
{"formula": "V2WO8", "space_group": "Cm", "property": "infrared spectrum", "method": {"name": "r²SCAN, from the harmonic vibrations at Γ and the Born charges", "program": "dft", "known_error": "In our tests of r²SCAN on 200 measured infrared and Raman lines of 41 crystals, half of the frequencies were within 1.6% and nine in ten within 7%, soft ones worst, but no intensity was compared with a measurement."}, "notes": ["By symmetry, the optical modes are 20A′ + 10A″, seen in both Raman and infrared spectra.", "Only a few kinds of bond are examined in naming a mode's motion, so it may also stretch others.", "The lines are at their harmonic, transverse frequencies. Stability away from Γ wasn't calculated. Intensities are areas, averaged over directions and for a mole of the formula as it's written. A relative one has the largest as 100. Brackets give the direction of the field that is absorbed. Only the main shares of the kinetic energy are given.", "The values leave out spin–orbit coupling.", "The remaining notes are on the crystal's structure and ground state.", "The gap in r²SCAN is typically 20 to 30% too narrow, by our tests."], "caution": "Some of these results are doubtful; see the notes after them.", "structure": {"cell": {"a": 18.967, "b": 3.665, "c": 4.107, "beta": 90.12}, "sites": [["V", "2a", 0, 0, 0], ["V", "2a", 0.3792, 0, 0.2066], ["W", "2a", 0.1899, 0, 0.0252], ["O", "2a", 0.0007, 0, 0.6158], ["O", "2a", 0.0908, 0, 0.0978], ["O", "2a", 0.1898, 0, 0.6052], ["O", "2a", 0.2884, 0, 0.1023], ["O", "2a", 0.3777, 0, 0.5907], ["O", "2a", 0.4806, 0, 0.0955], ["O", "2a", 0.6894, 0, 0.1147], ["O", "2a", 0.8981, 0, 0.112]], "relaxed_in": "r²SCAN", "starting_structure": "a calculated one from the Alexandria database"}, "values": {"infrared_active_lines": 30, "strongest_line_cm-1": 736, "its_intensity_km_per_mol": 3271, "total_intensity_km_per_mol": 23270, "highest_polar_longitudinal_frequency_cm-1": 1081, "lines": [{"frequency_cm-1": 27, "symmetry": "A″ (∥ b)", "relative_intensity": 5, "raman_active": true, "kinetic_energy": "W 46%, V 30%, O 24%"}, {"frequency_cm-1": 84, "symmetry": "A′ (⊥ b)", "relative_intensity": 2, "raman_active": true, "kinetic_energy": "W 36%, O 34%, V 31%"}, {"frequency_cm-1": 131, "symmetry": "A″ (∥ b)", "relative_intensity": 0, "raman_active": true, "kinetic_energy": "V 84%, O 16%"}, {"frequency_cm-1": 151, "symmetry": "A′ (⊥ b)", "relative_intensity": 4, "raman_active": true, "kinetic_energy": "O 54%, V 41%"}, {"frequency_cm-1": 180, "symmetry": "A″ (∥ b)", "relative_intensity": 66, "raman_active": true, "kinetic_energy": "O 89%"}, {"frequency_cm-1": 180, "symmetry": "A′ (⊥ b)", "relative_intensity": 82, "raman_active": true, "kinetic_energy": "O 67%, W 23%"}, {"frequency_cm-1": 218, "symmetry": "A′ (⊥ b)", "relative_intensity": 37, "raman_active": true, "kinetic_energy": "O 84%"}, {"frequency_cm-1": 231, "symmetry": "A′ (⊥ b)", "relative_intensity": 0, "raman_active": true, "kinetic_energy": "O 87%"}, {"frequency_cm-1": 267, "symmetry": "A″ (∥ b)", "relative_intensity": 47, "raman_active": true, "kinetic_energy": "O 73%, V 27%"}, {"frequency_cm-1": 275, "symmetry": "A″ (∥ b)", "relative_intensity": 8, "raman_active": true, "kinetic_energy": "O 84%, V 16%"}, {"frequency_cm-1": 275, "symmetry": "A′ (⊥ b)", "relative_intensity": 13, "raman_active": true, "kinetic_energy": "O 84%, V 16%"}, {"frequency_cm-1": 283, "symmetry": "A″ (∥ b)", "relative_intensity": 0, "raman_active": true, "kinetic_energy": "O 92%"}, {"frequency_cm-1": 301, "symmetry": "A′ (⊥ b)", "relative_intensity": 11, "raman_active": true, "kinetic_energy": "O 83%"}, {"frequency_cm-1": 307, "symmetry": "A″ (∥ b)", "relative_intensity": 0, "raman_active": true, "kinetic_energy": "O 97%"}, {"frequency_cm-1": 322, "symmetry": "A′ (⊥ b)", "relative_intensity": 0, "raman_active": true, "kinetic_energy": "O 91%"}, {"frequency_cm-1": 329, "symmetry": "A′ (⊥ b)", "relative_intensity": 0, "raman_active": true, "kinetic_energy": "O 89%"}, {"frequency_cm-1": 358, "symmetry": "A′ (⊥ b)", "relative_intensity": 3, "raman_active": true, "kinetic_energy": "O 83%"}, {"frequency_cm-1": 379, "symmetry": "A′ (⊥ b)", "relative_intensity": 0, "raman_active": true, "kinetic_energy": "O 87%"}, {"frequency_cm-1": 409, "symmetry": "A″ (∥ b)", "relative_intensity": 72, "raman_active": true, "kinetic_energy": "O 96%"}, {"frequency_cm-1": 427, "symmetry": "A′ (⊥ b)", "relative_intensity": 6, "raman_active": true, "kinetic_energy": "O 62%, V 36%"}, {"frequency_cm-1": 436, "symmetry": "A′ (⊥ b)", "relative_intensity": 6, "raman_active": true, "kinetic_energy": "V 54%, O 44%"}, {"frequency_cm-1": 516, "symmetry": "A′ (⊥ b)", "relative_intensity": 7, "raman_active": true, "kinetic_energy": "O 95%"}, {"frequency_cm-1": 535, "symmetry": "A′ (⊥ b)", "relative_intensity": 77, "raman_active": true, "kinetic_energy": "O 58%, V 35%"}, {"frequency_cm-1": 642, "symmetry": "A″ (∥ b)", "relative_intensity": 2, "raman_active": true, "kinetic_energy": "O 100%"}, {"frequency_cm-1": 645, "symmetry": "A″ (∥ b)", "relative_intensity": 90, "raman_active": true, "kinetic_energy": "O 99%"}, {"frequency_cm-1": 736, "symmetry": "A′ (⊥ b)", "relative_intensity": 100, "raman_active": true, "kinetic_energy": "O 96%", "motion": "stretches V–O"}, {"frequency_cm-1": 883, "symmetry": "A′ (⊥ b)", "relative_intensity": 29, "raman_active": true, "kinetic_energy": "O 94%"}, {"frequency_cm-1": 987, "symmetry": "A′ (⊥ b)", "relative_intensity": 0, "raman_active": true, "kinetic_energy": "O 90%", "motion": "stretches V–O"}, {"frequency_cm-1": 1001, "symmetry": "A′ (⊥ b)", "relative_intensity": 42, "raman_active": true, "kinetic_energy": "O 78%, V 22%", "motion": "stretches V–O"}, {"frequency_cm-1": 1018, "symmetry": "A′ (⊥ b)", "relative_intensity": 0, "raman_active": true, "kinetic_energy": "O 79%, V 21%", "motion": "stretches V–O"}]}, "ground_state": {"method": "r²SCAN", "program": "dft", "energy_above_hull_meV_per_atom": 23, "magnetic_order": "none"}, "notes_on_the_results": {"notes": ["The second strongest line, at 645 cm⁻¹, is 90% as strong as the strongest, so a small error could make them change places.", "The Born charges, as means over directions and each element's atoms, are 5.73 for V, 9.02 for W and −2.56 for O. A line's dipole needn't follow from the mean Born charges, since their principal values run from 3.88 to 6.93 for V, from 5.68 to 10.84 for W and from −7.89 to −0.63 for O.", "The polar mode at 27 cm⁻¹ is so soft that a small error in the forces would move it far."]}, "run_times": {"this_property": ["r²SCAN DFPT Γ-point phonons, permittivity and Born charges with their ground state (11 atoms, 100 k-points, further k-points of its own for the field's response): 35 s on 16 vCPUs (AMD EPYC).", "r²SCAN DFPT Γ-point phonons with their ground state (11 atoms, 432 k-points): 59 s on 16 vCPUs (AMD EPYC).", "Together these used 25 vCPU-minutes."]}}